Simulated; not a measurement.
{"fragment": "Ir(C2H4)", "formula": "IrC2H4", "covered_by": "CO*, 4 in the cell, or 3.9 a nm²", "face": "Ir(111)", "about": "Part of a network of reactions for the thermal atomic layer deposition of Ir on itself. The slab was cut from the crystal at rev-vdW-DF2's lattice (a = 3.859 Å), and is 11.1 Å thick, with its lowest 67% of atoms held. In rev-vdW-DF2's tests of this slab with Cl, CO and an adatom, a finer k-mesh than the energies' moved an energy of adsorption by up to 0.02 eV (1.0%), a wider cell (where the site was the same) by 0.05 eV (2.3%), and more held layers by 0.06 eV (2.9%), where the percentages are of those energies' mean size.", "method": "Plane-wave PAW DFT in our DFT code. rev-vdW-DF2 made the structures and vibrations, from starts that learned potentials proposed, and r²SCAN+rVV10, optB88-vdW and RPBE are single points on those structures. optB88-vdW is close kin to rev-vdW-DF2, so their agreement shows little. RPBE has no dispersion, so it binds large fragments too weakly, to the slab and to each other. A star marks what is adsorbed. Energies are electronic, with no zero-point energy unless they say so. PET-MAD ran with D3 dispersion. The slab is Ir96, with its lowest 64 atoms held, in a cell of 1.03 nm² by 27.5 Å, with a dipole correction. Its k-mesh is 2×2 shifted for structures and 3×3 shifted for energies, which are extrapolated from a Gaussian smearing of 0.2 eV. Each energy had a search for lower electronic states. rev-vdW-DF2's also tested for a magnet, and the other methods have spin only where it found one. In a bond or a structure the slab's atoms are marked (s) and the layer's (l), and z is from the slab's highest atom under the layer alone. Atoms count as bonded within 1.22 times the sum of their covalent radii plus 0.1 Å, and hollows of different stacking aren't told apart. Wavenumbers are with the slab held still, so by the reduced mass the stretch of a bond to one of its atoms is too low, by up to about half where that atom is much the lighter. The layer is held still too, so the stretch of a heavy atom's bond to one of its light atoms can be several times too low. The layer's copies are spectators, and whatever the equation names is added to them. Every structure has that same count, which stay whole on the slab but are arranged anew, and its energy is taken against the layer alone, as its own search arranged it, which needn't be the lowest way. What is added can squeeze the spectators into the rest of a small cell, which can cost more than on a wide face at this coverage. Only a metal atom that is added, bare or in a complex, may bond to spectators, and not if one of its ligands is their like. Any other bond to one counts as another species, and so as another step. Whether such a layer would form, or last at a process's temperature, isn't tested here.", "the_layer_alone_in_rev-vdW-DF2": {"copies_by_their_bonds": {"C to 1 Ir": 4}}, "known_errors": ["Against 9 binding energies of H, O and small molecules on Ru, Rh and Ir, derived from measurements, the mean absolute error was 0.33 eV (29% of the mean size) in rev-vdW-DF2, 0.49 (43%) in r²SCAN+rVV10, 0.33 (29%) in optB88-vdW and 0.29 (25%) in RPBE. In rev-vdW-DF2, all of them were too strong. RPBE's error is mostly that of NH₃ and two alkanes, which it binds too weakly or not at all. In rev-vdW-DF2, 7 differences between them of over 0.2 eV (0.61 on average) were 25% off, and 100% had the right sign. So rev-vdW-DF2 missed our pass mark (0.2 eV and 25%, with differences under 50% off and 85% right in sign). Trends between faces are barely tested. No measured case had a halogen, a precursor or a large ligand, or was on Mo or a compound.", "In all 26 whole reactions that were checked against tabulated enthalpies (of metal halides, carbonyls and RuO₄), all four methods put the way from the gaseous precursor to the film too far uphill, by a mean 1.6 to 1.9 eV a molecule (47% to 57% of the mean size). Their spread doesn't show this error, and how it's shared among the steps is unknown.", "That check is of clean faces. Among spectators only two values were checked, water's binding among O on Ru and CO's barrier to burning among O on Rh (with 0.44 of a layer, against the measured 0.5), and the mean absolute error was 0.18 eV (20% of the mean size) in rev-vdW-DF2, 0.33 (37%) in r²SCAN+rVV10, 0.18 (21%) in optB88-vdW and 0.27 (30%) in RPBE. These are too few for a pass.", "A lower arrangement may exist. A fragment that is no step's reactant has seldom had such a start.", "Of 161 random states and tops on covered faces, a search twice as long from another seed found one lower by over 0.1 eV for 29 (18%), by 1.12 eV at most, and only a higher one for 25. It found one for 1 of the 2 that had none.", "In 14 random cases with no spin in the narrower cells, VASP's r²SCAN+rVV10 gave the saddles' heights over their two ends within 0.008 eV of this program's on average (1.0% of their mean size), and 0.04 eV at worst."], "search": "The learned potential PET-MAD relaxed 72 starts, and then 32 changes to the lowest. Some were set aside, as it broke up (3 starts). Another learned potential relaxed the lowest again. DFT relaxed 5 of the proposed structures.", "reaction": "Ir(solid) + 2 CH4(g) → Ir(C2H4)* + 2 H2(g)", "its_energy_eV": {"covered": {"rev-vdW-DF2": 2.33, "r²SCAN+rVV10": 2.42, "optB88-vdW": 2.22, "RPBE": 2.88, "range": "0.66 eV, 27% of their mean size (0.20 eV without RPBE)", "signs": "agree"}, "clean": {"rev-vdW-DF2": 2.12, "r²SCAN+rVV10": 2.2, "optB88-vdW": 2.04, "RPBE": 2.49}}, "rise_from_the_clean_face_eV": {"rev-vdW-DF2": 0.22, "r²SCAN+rVV10": 0.22, "optB88-vdW": 0.19, "RPBE": 0.39, "range": "0.20 eV, 78% of their mean size (0.03 eV without RPBE)", "signs": "agree"}, "in_rev-vdW-DF2": {"bonded": "Ir to 3 Ir", "bonded_on_the_clean_face": "Ir to 3 Ir", "bonds_to_the_slab_Å": {"Ir1–Ir(s)": [2.45, 2.46, 2.69]}, "own_bonds_Å": {"Ir1–C2": 2.11, "C2–H3": 1.09, "C2–H4": 1.09, "Ir1–C5": 2.12, "C2–C5": 1.43, "C5–H6": 1.09, "C5–H7": 1.09}, "bader_charge_e": 0.14, "bader_charges_e": {"Ir1": 0.17, "C2": -0.14, "H3": 0.06, "H4": 0.06, "C5": -0.12, "H6": 0.06, "H7": 0.05}, "work_function_eV": {"the_layer_alone": 5.99, "with_it": 5.41}, "wavenumbers_cm-1": "46 54 107 115 129 148 421 476 643 768 829 927 952 1178 1181 1397 1451 3008 3021 3081 3105", "to_the_nearest_spectators_Å": ["H6–O(l) 2.65", "Ir1–C(l) 3.94", "Ir1–C(l) 3.95"], "structure_Å": "Ir1 0.00 0.00 1.72; C2 0.04 -0.14 3.82; H3 -0.87 -0.63 4.18; H4 0.98 -0.60 4.15; C5 0.00 1.23 3.45; H6 -0.93 1.80 3.51; H7 0.91 1.85 3.48; Ir(s) 0.01 1.87 -0.21; Ir(s) 1.41 -0.54 -0.21; Ir(s) -1.42 -0.54 -0.21; O(l) -1.41 4.36 3.00; C(l) 3.91 -0.46 1.83; C(l) -3.91 -0.49 1.82"}, "run_times": ["a search for a fragment's layers with the learned potential PET-MAD (136 atoms): 3,047 s on 16 vCPUs (AMD EPYC).", "anneals by molecular dynamics, and relaxations with a learned potential, and not DFT (104 atoms): 102 s on one shared H100.", "relaxations with a learned potential, and not DFT, 2 runs (104 to 111 atoms): 1 to 2 s each on one shared H100.", "rev-vdW-DF2 relaxation of a slab in our DFT code, 10 runs (104 to 111 atoms): 62 to 380 s each on 16 vCPUs (AMD EPYC, Intel Xeon).", "rev-vdW-DF2 single point on a slab in our DFT code, with a search for lower electronic states, 3 runs (104 to 111 atoms): 61 to 652 s each on 16 vCPUs (AMD EPYC, Intel Xeon).", "a search for a fragment's poses with the learned potential PET-MAD (103 atoms): 901 s on 16 vCPUs (Intel Xeon).", "a search for a fragment's poses among spectators with the learned potential PET-MAD (111 atoms): 514 s on 16 vCPUs (Intel Xeon).", "r²SCAN+rVV10 single point on a slab in our DFT code, with a search for lower electronic states, 2 runs (104 to 111 atoms): 226 to 782 s each on 16 vCPUs (AMD EPYC, Intel Xeon).", "optB88-vdW single point on a slab in our DFT code, with a search for lower electronic states, 2 runs (104 to 111 atoms): 69 to 227 s each on 16 vCPUs (AMD EPYC, Intel Xeon).", "RPBE single point on a slab in our DFT code, with a search for lower electronic states, 2 runs (104 to 111 atoms): 55 to 102 s each on 16 vCPUs (AMD EPYC).", "rev-vdW-DF2 force constants of an adsorbate by finite differences in our DFT code, 2 runs (111 atoms): 657 to 894 s each on 16 vCPUs (Intel Xeon)."]}